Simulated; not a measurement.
{"molecule": "IrOF2", "what": "The cross section and rate for the ionisation of difluorooxoiridium by electrons, with its polarisability, in the gas", "formula": "F2IrO", "about": "Each species is calculated as one molecule in vacuum, in its lowest form found. Molecules are chosen to fill series, and some have never been made.", "series": ["The ions of MOF2, in the gas", "The ions of Ir(O)X2, in the gas", "The ions of IrOₙF2, in the gas", "The ions of IrOFₙ, in the gas"], "method": {"structure": "The lowest form found of the neutral, a doublet, from starts that the learned potential OrbMol-v2 proposed. It was relaxed in ωB97X-D3(BJ), in PySCF.", "cross_section": "The binary-encounter-Bethe (BEB) model of Kim and Rudd (Phys. Rev. A 50, 3954), a formula with no fitted constant, on the binding and kinetic energies of Hartree–Fock orbitals from PySCF 2.15.1. Those are in def2-TZVP. The level with the largest share (99%) of the orbital that ωB97X-D3(BJ)'s ion lacks is moved to ωB97M-V's vertical ionisation energy, as is any that lies above that, and the others keep Hartree–Fock's energies, which are often too deep. The rates depend strongly on those levels, so they're rougher than the peak. It's the total over all the ions that a collision gives, but leaves out excitation followed by autoionisation. Orbitals of like energies are listed together. Atoms beyond Ne have that basis uncontracted, and SBKJC core potentials, after Huo and Kim (Chem. Phys. Lett. 319, 576). Ionisation from those cores is left out.", "on_G₀W₀'s_levels": "The same sum, on ωB97X-D3(BJ)'s orbitals in that basis, with their binding energies from PySCF's G₀W₀ (density-fitted, by analytic continuation), and with no level moved. Each estimates a band of the photoelectron spectrum, without spin–orbit coupling, though beyond about 20 eV a real band often breaks up into satellites. Levels that DFT puts deeper than 40 eV only keep DFT's energies, and are marked so. A level's make-up is Löwdin's, in the free atoms' orbitals. Each spin has levels of its own, which only roughly stand for the ion's multiplets.", "dipole_and_polarisability": "ωB97M-V without its VV10 term, in PySCF, with all electrons in x2c-TZVPPall and diffuse functions. The polarisability is the electronic part alone, from the dipole in small static fields."}, "checks_against_measurements": ["On 1 measured peak cross section of a transition metal's compound, BEB on Hartree–Fock's levels is off by 0.30 Å² (2.0%), but that is too few to judge. BEB on G₀W₀'s levels is off by 9.7%.", "The rates, and the cross sections away from the peak, aren't checked.", "On 23 measured first photoelectron bands of transition metals' compounds (mostly closed shells), G₀W₀ is off by a mean of 0.25 eV (2.6%) and at most 0.7 eV, which passes the limit of 5% that was set beforehand. Their deeper levels aren't checked.", "On 16 measured polarisabilities (of hydrides, halides, three metallocenes and OsO4), ωB97M-V is off by a mean of 0.31 Å³ (3.6%), which passes the limit of 6% that was set beforehand, as do its trends. It had no case like this one, so this counts as unchecked."], "vertical_ionisation_energy_eV": {"ωB97M-V": 10.83, "PBE0-D3(BJ)": 10.78, "r²SCAN-D4": 10.44, "B2GP-PLYP-D3(BJ)": 10.35, "CCSD(T)": 10.48}, "Hartree–Fock_orbitals_[binding_eV,kinetic_eV,electrons]": [[12.3, 52.8, 1], [12.9, 57.9, 1], [13.2, 76.0, 1], [13.5, 78.2, 1, "moved to the ionisation energy"], [13.6, 76.8, 1], [14.6, 52.8, 1], [15.6, 63.6, 1], [16.5, 68.9, 1], [17.3, 78.6, 2], [17.7, 83.0, 2], [18.5, 80.9, 2], [19.3, 73.4, 3], [19.6, 74.5, 2], [20.1, 72.4, 3], [20.7, 62.5, 1], [35.7, 80.8, 1], [38.1, 84.9, 1], [42.9, 105.8, 4], [69.4, 60.4, 1], [71.2, 60.5, 4], [72.6, 59.8, 1], [118.8, 46.0, 2], [563.0, 794.7, 2], [716.0, 1013.5, 4]], "BEB_cross_section_Å²": {"12 eV": 0.0348, "15 eV": 0.329, "20 eV": 1.26, "30 eV": 3.6, "50 eV": 6.01, "70 eV": 6.98, "100 eV": 7.4, "200 eV": 6.71, "500 eV": 4.4, "1000 eV": 2.79}, "its_peak": {"eV": 108, "Å²": 7.42}, "BEB_rate_coefficient_for_Maxwellian_electrons_m³_per_s": {"kT = 2 eV": {"value": 4.8e-17, "with_the_methods'_highest_and_lowest_ionisation_energies": [4.8e-17, 5.5e-17]}, "kT = 3 eV": {"value": 5.5e-16, "with_the_methods'_highest_and_lowest_ionisation_energies": [5.5e-16, 5.9e-16]}, "kT = 5 eV": {"value": 5e-15, "with_the_methods'_highest_and_lowest_ionisation_energies": [5e-15, 5.1e-15]}, "kT = 10 eV": {"value": 3.5e-14, "with_the_methods'_highest_and_lowest_ionisation_energies": [3.5e-14, 3.5e-14]}}, "on_G₀W₀'s_levels": {"G₀W₀_levels_[binding_eV,kinetic_eV,electrons,make-up]": [[10.7, 77.5, 2, "64% Ir 5d"], [10.8, 51.9, 1, "70% Ir 5d, 21% Ir 6s"], [11.1, 77.7, 1, "72% Ir 5d, 27% F 2p"], [11.2, 53.1, 1, "70% Ir 5d, 20% Ir 6s"], [14.6, 70.7, 3, "53% O 2p, 37% F 2p"], [15.3, 81.9, 3, "77% F 2p"], [15.6, 81.6, 2, "86% F 2p"], [16.1, 72.8, 2, "68% F 2p, 25% Ir 5d"], [16.5, 73.8, 1, "72% F 2p, 27% Ir 5d"], [16.9, 60.8, 1, "44% O 2p, 43% Ir 5d"], [17.3, 75.1, 2, "52% F 2p, 22% O 2p"], [17.6, 72.0, 2, "48% F 2p, 30% Ir 5d"], [18.0, 70.8, 2, "48% F 2p, 34% Ir 5d"], [30.7, 83.2, 1, "81% O 2s"], [31.6, 84.7, 1, "82% O 2s"], [36.7, 106.8, 4, "92% F 2s"], [62.0, 61.0, 2, "100% Ir 5p", "DFT's"], [63.8, 60.6, 3, "98% Ir 5p", "DFT's"], [65.0, 60.2, 1, "97% Ir 5p", "DFT's"], [106.7, 46.9, 2, "98% Ir 5s", "DFT's"], [526.1, 793.9, 2, "100% O 1s", "DFT's"], [674.5, 1012.9, 4, "100% F 1s", "DFT's"]], "BEB_cross_section_Å²": {"12 eV": 0.185, "15 eV": 0.721, "20 eV": 2.31, "30 eV": 5.08, "50 eV": 7.77, "70 eV": 8.76, "100 eV": 9.11, "200 eV": 8.05, "500 eV": 5.18, "1000 eV": 3.26}, "its_peak": {"eV": 100, "Å²": 9.11}, "BEB_rate_coefficient_for_Maxwellian_electrons_m³_per_s": {"kT = 2 eV": 1.2e-16, "kT = 3 eV": 1.1e-15, "kT = 5 eV": 8.4e-15, "kT = 10 eV": 5e-14}, "agreement": "Its first level, at 10.57 eV, is 3% below ωB97M-V's vertical ionisation energy without its spin–orbit shift. Its peak is 23% above that on Hartree–Fock's levels, and its rate at kT = 3 eV is 101% above theirs."}, "in_ωB97M-V": {"dipole_moment_D": 0.39, "mean_polarisability_Å³": 5.78}, "atoms_in_ωB97X-D3(BJ)_Å": "Ir 0.000 0.000 0.000; O -1.562 -0.535 -0.085; F 0.981 -0.160 1.558; F 0.819 0.777 -1.463", "run_times": ["ωB97X-D3(BJ) relaxations of a neutral species, with its vibrations, and its single points in four functionals and with spin–orbit coupling, and its ions at that structure, its Hartree–Fock orbitals and its dipole in small fields, in PySCF (4 atoms): 951 s on 4 vCPUs (Intel Xeon).", "ωB97X-D3(BJ) single points of a neutral and its cation, with the neutral's Hartree–Fock orbitals and G0W0 levels, in PySCF (4 atoms): 22 s on 4 vCPUs (AMD EPYC)."]}